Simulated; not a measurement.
{"formula": "C4H6N7NaO2", "space_group": "P2_1/c", "property": "electric field gradients and quadrupole couplings", "method": {"name": "r²SCAN+rVV10", "program": "dft", "known_error": "In our tests on 74 crystals, 83 quadrupole couplings of various elements lay typically 10% from the measured ones, and within 25% four times in five, though small ones can be far off."}, "notes": ["The gradients are for atoms at rest. Vzz is the tensor's principal value of largest size. A coupling is the size of eQVzz/h, for the isotope's tabulated quadrupole moment Q (Stone, IAEA, INDC(NDS)-0833, 2021). A site's number counts its element's sites in the structure's order.", "Our tests had no ²H, and no ¹⁴N in a molecule. Where water or a CH₃, NH₃ or NH₄ group turns, a measured coupling is an average, and can be far smaller.", "The remaining notes are on the crystal's structure and ground state.", "The gap in r²SCAN+rVV10 is typically 20 to 30% too narrow, by our tests."], "caution": "Some of these results are doubtful; see the notes after them.", "structure": {"cell": {"a": 7.972, "b": 6.94, "c": 14.892, "beta": 114.51}, "sites": [["Na", "4e", 0.1019, 0.2459, 0.0211], ["C", "4e", 0.2726, 0.1119, 0.87], ["C", "4e", 0.3309, 0.6735, 0.9516], ["C", "4e", 0.3659, 0.0028, 0.7351], ["C", "4e", 0.4754, 0.7356, 0.5356], ["O", "4e", 0.1113, 0.9475, 0.1077], ["O", "4e", 0.3429, 0.1375, 0.6618], ["N", "4e", 0.074, 0.5557, 0.8543], ["N", "4e", 0.1619, 0.6301, 0.9447], ["N", "4e", 0.1846, 0.5544, 0.8092], ["N", "4e", 0.3512, 0.1991, 0.9567], ["N", "4e", 0.3477, 0.6283, 0.8686], ["N", "4e", 0.3915, 0.0951, 0.8283], ["N", "4e", 0.4458, 0.6742, 0.6121], ["H", "4e", 0.1357, 0.5369, 0.6776], ["H", "4e", 0.1328, 0.0606, 0.8349], ["H", "4e", 0.2283, 0.6045, 0.6104], ["H", "4e", 0.2429, 0.5859, 0.2145], ["H", "4e", 0.4584, 0.1389, 0.6507], ["H", "4e", 0.4874, 0.5866, 0.2509]], "relaxed_in": "r²SCAN+rVV10", "starting_structure": "a measured one from the Crystallography Open Database"}, "values": {"sites": {"Na": {"Vzz_1e21_V_per_m2": -0.93, "asymmetry": 0.74, "Vzz_axis": "at 15° to its shortest bond (to O)", "isotope": "23Na", "quadrupole_coupling_size_MHz": 2.35, "highest_NQR_line_MHz": 1.28}, "C1": {"Vzz_1e21_V_per_m2": -2.5, "asymmetry": 0.41}, "C2": {"Vzz_1e21_V_per_m2": 1.09, "asymmetry": 0.99}, "C3": {"Vzz_1e21_V_per_m2": -4.18, "asymmetry": 0.78}, "C4": {"Vzz_1e21_V_per_m2": -1.27, "asymmetry": 0.76}, "O1": {"Vzz_1e21_V_per_m2": -12.6, "asymmetry": 0.83, "isotope": "17O", "quadrupole_coupling_size_MHz": 7.77, "highest_NQR_line_MHz": 2.11}, "O2": {"Vzz_1e21_V_per_m2": 15.9, "asymmetry": 0.82, "isotope": "17O", "quadrupole_coupling_size_MHz": 9.82, "highest_NQR_line_MHz": 2.67}, "N1": {"Vzz_1e21_V_per_m2": -9.16, "asymmetry": 0.44, "isotope": "14N", "quadrupole_coupling_size_MHz": 4.53, "highest_NQR_line_MHz": 3.9}, "N2": {"Vzz_1e21_V_per_m2": -8.0, "asymmetry": 0.47, "isotope": "14N", "quadrupole_coupling_size_MHz": 3.95, "highest_NQR_line_MHz": 3.43}, "N3": {"Vzz_1e21_V_per_m2": -8.17, "asymmetry": 0.63, "isotope": "14N", "quadrupole_coupling_size_MHz": 4.04, "highest_NQR_line_MHz": 3.66}, "N4": {"Vzz_1e21_V_per_m2": -7.36, "asymmetry": 0.22, "isotope": "14N", "quadrupole_coupling_size_MHz": 3.64, "highest_NQR_line_MHz": 2.93}, "N5": {"Vzz_1e21_V_per_m2": -7.3, "asymmetry": 0.57, "isotope": "14N", "quadrupole_coupling_size_MHz": 3.61, "highest_NQR_line_MHz": 3.22}, "N6": {"Vzz_1e21_V_per_m2": -5.57, "asymmetry": 0.88, "isotope": "14N", "quadrupole_coupling_size_MHz": 2.75, "highest_NQR_line_MHz": 2.67}, "N7": {"Vzz_1e21_V_per_m2": 7.73, "asymmetry": 0.99, "isotope": "14N", "quadrupole_coupling_size_MHz": 3.82, "highest_NQR_line_MHz": 3.81}, "H1": {"Vzz_1e21_V_per_m2": 3.27, "asymmetry": 0.15, "isotope": "2H", "quadrupole_coupling_size_MHz": 0.226, "highest_NQR_line_MHz": 0.178}, "H2": {"Vzz_1e21_V_per_m2": 2.9, "asymmetry": 0.08, "isotope": "2H", "quadrupole_coupling_size_MHz": 0.2, "highest_NQR_line_MHz": 0.154}, "H3": {"Vzz_1e21_V_per_m2": 3.25, "asymmetry": 0.13, "isotope": "2H", "quadrupole_coupling_size_MHz": 0.224, "highest_NQR_line_MHz": 0.176}, "H4": {"Vzz_1e21_V_per_m2": 2.63, "asymmetry": 0.09, "isotope": "2H", "quadrupole_coupling_size_MHz": 0.182, "highest_NQR_line_MHz": 0.14}, "H5": {"Vzz_1e21_V_per_m2": 2.55, "asymmetry": 0.22, "isotope": "2H", "quadrupole_coupling_size_MHz": 0.176, "highest_NQR_line_MHz": 0.142}, "H6": {"Vzz_1e21_V_per_m2": 2.59, "asymmetry": 0.06, "isotope": "2H", "quadrupole_coupling_size_MHz": 0.179, "highest_NQR_line_MHz": 0.137}}}, "ground_state": {"method": "r²SCAN+rVV10", "program": "dft", "energy_above_hull_meV_per_atom": 222, "magnetic_order": "none"}, "notes_on_the_results": {"notes": ["Where the asymmetry is near 1, Vzz's sign and axis say little."]}, "run_times": {"this_property": ["r²SCAN+rVV10 single point with electric field gradients (80 atoms, 60 k-points): 35 s on 16 vCPUs (AMD EPYC)."]}}